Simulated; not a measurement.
{"formula": "KNa(OH)2", "space_group": "I4/mcm", "property": "band gap", "method": {"name": "HSE06, without phonons or spin–orbit coupling, but for the values that name the coupling", "program": "dft", "known_error": "In our tests on crystals other than halides to which it gave 4 to 6 eV, HSE06 missed 14 measured band gaps by 0.4 eV on average, nearly always too narrow, and 28 edges of absorption by as much, either way."}, "notes": ["Coordinates of k are in the reciprocal axes of the conventional cell."], "values": {"band_gap_eV": 5.41, "gap_type": "indirect", "valence_top_at": "zone-boundary point k = (0, 0, 1)", "conduction_bottom_at": "Γ", "least_direct_gap_eV": 5.48, "least_direct_gap_at": "Γ", "band_gap_with_spin_orbit_eV": 5.41}, "structure": {"cell": {"a": 6.558, "c": 6.59}, "sites": [["K", "4a", 0, 0, 0.25], ["Na", "4b", 0, 0.5, 0.25], ["O", "8h", 0.168, 0.668, 0], ["H", "8h", 0.2717, 0.7717, 0]], "relaxed_in": "r²SCAN", "starting_structure": "a calculated one, made by putting other elements into a structure from the Materials Project or the Crystallography Open Database and relaxing it with the learned potential PET-OMat"}, "ground_state": {"method": "r²SCAN", "program": "dft", "energy_above_hull_meV_per_atom": 15, "band_gap_eV": 4.36, "magnetic_order": "none"}, "notes_on_the_results": {"notes": ["Spin–orbit coupling doesn't change the gap in r²SCAN on this structure, and so is taken not to change HSE06's."]}, "run_times": {"this_property": ["HSE06 single point (12 atoms, 32 k-points): 6 s on 16 vCPUs (Intel Xeon).", "r²SCAN+SOC single point with band energies (12 atoms, 4×4×4 k-mesh, with a search for the band edges over many further k-points): 7 s on 16 vCPUs (Intel Xeon).", "Together these used 3.5 vCPU-minutes.", "Of these, the runs added for a study of the band edges with spin–orbit coupling (methods run: r²SCAN+SOC) used 1.9 vCPU-minutes.", "A calculation may also rest on runs that weren't added for it."]}}